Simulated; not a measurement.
{"formula": "Sr3V2O8", "space_group": "R-3m", "property": "Bader charges", "method": {"name": "r²SCAN, with Bader's analysis of the density", "program": "our DFT code", "known_error": "In our tests on over 100 crystals, our DFT code's and VASP's mean charges of an element differed by 0.01 e in the median, and by about 0.3 e at most, in perchlorates, where our DFT code's match a calculation with all the electrons."}, "notes": ["A Bader charge is not an oxidation state: in a salt it's usually smaller, and in an alloy it also counts how the atoms share the space.", "Our own script averages the atoms' charges, and gives any maximum of the density on a bond between two like atoms of a non-metal or metalloid to those atoms.", "The remaining notes are on the crystal's structure and ground state.", "In our tests on thirteen oxides of pentavalent V, the gap in r²SCAN was from 13% narrower than the measured one to 30% wider, and more often wider."], "structure": {"cell": {"a": 5.609, "c": 20.119}, "sites": [["Sr", "3a", 0, 0, 0], ["Sr", "6c", 0, 0, 0.202], ["V", "6c", 0, 0, 0.4061], ["O", "6c", 0, 0, 0.322], ["O", "18h", 0.1659, 0.8341, 0.5652]], "relaxed_in": "r²SCAN", "starting_structure": "a measured one from the Crystallography Open Database"}, "values": {"mean_charges_e": {"Sr": 1.66, "V": 2.23, "O": -1.18}, "mean_basin_volumes_Å3": {"Sr": 16.5, "V": 7.2, "O": 14.9}}, "ground_state": {"method": "r²SCAN", "program": "our DFT code", "energy_above_hull_meV_per_atom": 0, "magnetic_order": "none"}, "run_times": {"this_property": ["Our DFT code, r²SCAN single point with Bader charges (13 atoms, 245 k-points): 7 s on 4 vCPUs (AMD EPYC)."]}}